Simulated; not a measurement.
{"formula": "C2H4N6O", "space_group": "Pnn2", "property": "relaxed structure and formation energy", "method": {"name": "r²SCAN+rVV10", "program": "dft", "known_error": "On molecular and organic crystals with hydrogen in our tests, none with a Hubbard U, it put 14 formation energies 0.1 eV per atom below their measured enthalpies, and made volumes 5% too small, on average. Its competing phases and elements may have used any of our builds. Put on one zero, their energies agreed within 0.13 meV per atom in nine of ten, but about one magnetic run in fifty ended in another state."}, "notes": ["The hull is built from a list of measured and predicted phases of these elements, in the same method. Most of those were relaxed by a learned potential and then loosely by DFT, which in a few left the potential's cell as it was.", "The formation energy leaves out zero-point energy, which matters with so much hydrogen, and in our tests those of compounds rich in N–H bonds lay 0.06 to 0.19 eV per atom below their measured enthalpies.", "The cohesive energy is relative to free atoms, and not to free molecules.", "An organic compound can lie far above the hull and still keep, since its bonds change only over high barriers.", "The groups are judged by their atoms' distances, and leave out bonds to metals.", "A label such as C1 counts that element's sites, in the structure's order.", "The formation energy is relative to graphite, H₂ molecules, O₂ molecules and N₂ molecules.", "Our list of phases has no other structure of this formula, so none was compared.", "In a crystal of molecules, the gap in r²SCAN+rVV10 was typically 35 to 45% narrower than by G₀W₀ in our tests."], "values": {"formation_energy_eV_per_atom": -0.056, "energy_above_hull_meV_per_atom": 312, "cohesive_energy_eV_per_atom": 4.39, "band_gap_eV": 3.88, "gap_is_direct": false, "least_direct_gap_eV": 4.24, "density_g_per_cm3": 1.72, "volume_Å3_per_atom": 9.5, "magnetic_order": "none", "covalent_groups_of_non_metals_per_formula_unit": {"C2H4N6O": 1}, "dimensions_of_bonding": 0, "is_polar": true, "nearest_neighbours_Å": {"H–N": 1.01, "C–H": 1.1, "C–O": 1.22, "N–N": 1.28, "C–N": 1.32}, "neighbours": {"C1": "3 N (1 at 1.32, 1 at 1.34 and 1 at 1.36 Å)", "C2": "1 H at 1.10 Å, 1 O at 1.22 Å and 1 N at 1.36 Å (O–C–N 125°)", "H1": "1 N at 1.02 Å, facing 1 O at 1.93 Å (N–H···O 170°)", "H2": "1 N at 1.01 Å, facing 1 N at 2.17 Å (N–H···N 157°)", "H3": "1 C at 1.10 Å", "H4": "1 N at 1.04 Å, facing 1 N at 1.76 Å (N–H···N 167°)", "O": "1 C at 1.22 Å", "N1": "2 H at 1.01 and 1.02 Å (120° apart) and 1 C at 1.32 Å", "N2": "1 C at 1.34 Å and 1 N at 1.36 Å (C–N–N 106°)", "N3 and N5": "2 N at 1.28 to 1.37 Å (106 to 112° apart)", "N4": "1 C at 1.36 Å and 2 N at 1.36 and 1.37 Å", "N6": "1 H at 1.04 Å, 1 C at 1.36 Å and 1 N at 1.36 Å (C–N–N 120°)"}, "lowest_mixture_of_other_formulas": [{"formula": "NH4CH2O2N", "space_group": "Ibam", "share_of_atoms": 0.423, "formation_energy_eV_per_atom": -0.731, "structure_is_from": "the Materials Project"}, {"formula": "N2", "space_group": "P4_2/mnm", "share_of_atoms": 0.308, "formation_energy_eV_per_atom": -0.047, "structure_is_from": "the Materials Project"}, {"formula": "C3H6N6", "space_group": "P2_1/c", "share_of_atoms": 0.192, "formation_energy_eV_per_atom": -0.23}, {"formula": "C", "share_of_atoms": 0.077}], "energy_above_that_mixture_meV_per_atom": 312}, "measured": ["Measured at 93 K: a = 10.232 Å, b = 12.054 Å and c = 4.208 Å (He et al., Acta Crystallographica E, 2009; COD 2224008). The relaxed volume is 4.9% smaller. In the measured cell, the relaxed fractional coordinates put every atom but H within 0.04 Å of its measured place, and every H within 0.25 Å. A measured place of H is often rough, above all where it was found with X-rays, which hardly see H and put it too near the atom that it is bonded to.", "Measured: volume 9.98 Å³/atom (93 K, diffraction)."], "structure": {"cell": {"a": 10.138, "b": 11.963, "c": 4.071}, "sites": [["C", "4c", 0.0263, 0.2167, 0], ["C", "4c", 0.2457, 0.5453, 0.2924], ["H", "4c", 0.0365, 0.092, 0.337], ["H", "4c", 0.1228, 0.8593, 0.2444], ["H", "4c", 0.1605, 0.494, 0.3635], ["H", "4c", 0.1783, 0.6631, 0.6395], ["O", "4c", 0.1734, 0.0179, 0.5851], ["N", "4c", 0.0245, 0.8584, 0.2024], ["N", "4c", 0.0323, 0.6968, 0.8523], ["N", "4c", 0.0618, 0.3543, 0.6696], ["N", "4c", 0.1543, 0.2183, 0.9043], ["N", "4c", 0.1735, 0.3058, 0.6935], ["N", "4c", 0.25, 0.1418, 0.9675]], "relaxed_in": "r²SCAN+rVV10", "before_relaxation": {"source": "a measured one from the Crystallography Open Database", "space_group": "Pnn2", "cell": {"a": 10.232, "b": 12.054, "c": 4.208}, "sites": [["C", "4c", 0.0249, 0.2167, 0], ["C", "4c", 0.247, 0.5459, 0.2958], ["H", "4c", 0.027, 0.096, 0.3105], ["H", "4c", 0.107, 0.855, 0.2525], ["H", "4c", 0.1769, 0.4961, 0.3365], ["H", "4c", 0.196, 0.661, 0.6045], ["O", "4c", 0.1748, 0.0202, 0.5885], ["N", "4c", 0.025, 0.8571, 0.2003], ["N", "4c", 0.0335, 0.6979, 0.8562], ["N", "4c", 0.0607, 0.3528, 0.6742], ["N", "4c", 0.1521, 0.217, 0.9069], ["N", "4c", 0.1724, 0.3031, 0.6982], ["N", "4c", 0.2474, 0.14, 0.9718]]}}, "notes_on_the_results": {"notes": ["DFT reaches this structure both by itself and after a learned potential has taken the relaxation's first steps. No distortion of lower symmetry was looked for, except any that an order of spins or orbitals brings, so the crystal may be unstable against one.", "The strongest bonds, judged by their lengths, form separate C₂H₄ON₆ groups, and the shortest contact between those is H–N at 1.76 Å. Between atoms other than H it is N–N at 2.79 Å.", "The relaxed crystal is itself among the listed phases, and the Materials Project or the COD lists a sample in its space group.", "No moments survive from a start with parallel spins.", "The band gap is indirect, from the zone-boundary point k = (0.5, 0.5, 0.5) to Γ. The least direct gap lies at the zone-boundary point k = (0.5, 0.5, 0.5). Here k is in the reciprocal axes of the conventional cell."]}, "run_times": {"relaxation_and_ground_state": ["The learned potential PET-MAD, first guess at the structure, which DFT may not use (52 atoms): 20 s on 4 vCPUs (Intel Xeon).", "r²SCAN+rVV10 single point, 2 runs (52 atoms, 20 k-points, spin-polarised): 13 to 15 s each on 16 vCPUs (AMD EPYC).", "r²SCAN+rVV10 relaxation, 4 runs (52 atoms): from 18 s (84 k-points, 2 steps) to 39 s (20 k-points, 16 steps) on 16 vCPUs (AMD EPYC), summing to 1.8 min.", "r²SCAN+rVV10 single point with band energies, 3 runs (52 atoms, 20 k-points): from 12 s (bands at 13 k-points) to 28 s (bands at 58 k-points) on 16 vCPUs (AMD EPYC), summing to 57 s.", "Together these used 52 vCPU-minutes."]}}